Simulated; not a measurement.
{"formula": "Cs2SnAs2Se9", "space_group": "P2_1", "property": "relaxed structure and formation energy", "method": {"name": "r²SCAN+rVV10", "program": "dft"}, "notes": ["The values with spin–orbit coupling rest on a further run, with no atom moved. All the others leave it out.", "The hull is built from a list of measured and predicted phases of these elements, in the same method. Most of those were relaxed by a learned potential and then loosely by DFT, which in a few left the potential's cell as it was.", "A label such as Cs1 counts that element's sites, in the structure's order.", "Our list of phases has no other structure of this formula, so none was compared."], "caution": "Some of these results are doubtful; see the notes after them.", "values": {"formation_energy_eV_per_atom": -0.544, "energy_above_hull_meV_per_atom": 0, "cohesive_energy_eV_per_atom": 3.08, "band_gap_eV": 0.9, "gap_is_direct": false, "least_direct_gap_eV": 1.04, "density_g_per_cm3": 4.77, "volume_Å3_per_atom": 30.99, "magnetic_order": "none", "formation_energy_with_spin_orbit_eV_per_atom": -0.543, "band_gap_with_spin_orbit_eV": 0.9, "least_direct_gap_with_spin_orbit_eV": 1.03, "dimensions_of_bonding": 3, "is_polar": true, "nearest_neighbours_Å": {"Se–Se": 2.33, "As–Se": 2.34, "Sn–Se": 2.68, "Cs–Se": 3.58}, "neighbours": {"Cs1": "12 Se at 3.67 to 4.11 Å and 1 As at 4.06 Å [1 more As at 4.66 Å]", "Cs2": "11 Se at 3.58 to 4.15 Å and 1 As at 3.81 Å [2 more Se at 4.38 to 4.47 Å]", "Sn": "6 Se at 2.68 to 2.80 Å [SnSe₆ octahedron, angles 79 to 98°]", "As1": "3 Se (1 at 2.34, 1 at 2.38 and 1 at 2.50 Å) and 2 Cs at 3.81 and 4.06 Å", "As2": "3 Se (1 at 2.34, 1 at 2.43 and 1 at 2.44 Å) [AsSe₃ trigonal pyramid]", "Se1": "1 As at 2.34 Å, 1 Sn at 2.80 Å (As–Se–Sn 85°) and 3 Cs (1 at 3.85, 1 at 3.88 and 1 at 4.03 Å)", "Se2 and Se8": "1 Se at 2.33 to 2.36 Å, 1 Sn at 2.71 to 2.73 Å (Se–Se–Sn 102 to 104°) and 3 Cs at 3.58 to 3.98 Å", "Se3 and Se9": "1 As at 2.34 to 2.38 Å, 1 Sn at 2.68 to 2.72 Å (As–Se–Sn 86 to 100°) and 2 Cs at 3.89 to 4.00 Å", "Se4 and Se7": "1 Se at 2.33 to 2.36 Å, 1 As at 2.44 to 2.50 Å (Se–Se–As 101 to 109°) and 3 Cs at 3.71 to 4.15 Å", "Se5": "1 Se at 2.36 Å, 1 As at 2.43 Å (Se–Se–As 105°) and 2 Cs at 3.67 and 4.11 Å", "Se6": "1 Se at 2.36 Å, 1 Sn at 2.70 Å (Se–Se–Sn 105°) and 2 Cs at 3.62 and 3.67 Å"}, "lowest_mixture_of_other_formulas": [{"formula": "Cs2SnAs2Se6", "space_group": "P-3", "share_of_atoms": 0.786, "formation_energy_eV_per_atom": -0.692, "structure_is_from": "Alexandria"}, {"formula": "Se", "share_of_atoms": 0.214}], "energy_above_that_mixture_meV_per_atom": 0}, "measured": ["Measured at an unlisted temperature: a = 7.175 Å, b = 17.555 Å, c = 7.663 Å and β = 115.86° (Iyer et al., Inorganic Chemistry, 2003; COD 4313308). The relaxed volume is 0.1% smaller. In the measured cell, the relaxed fractional coordinates put every atom within 0.21 Å of its measured place.", "Measured on Cs2SnAs2Se9 (monoclinic): band gap 1.45 eV.", "Measured on Cs2SnAs2Se9 (monoclinic): density 4.761 g/cm³ (calculated from X-ray cell).", "Measured on Cs2SnAs2Se9 (monoclinic): density 4.761 g/cm³ (single crystal, X-ray density).", "Measured: volume 31.02 Å³/atom (296 K, diffraction)."], "structure": {"cell": {"a": 7.137, "b": 17.52, "c": 7.746, "beta": 116.39}, "sites": [["Cs", "2a", 0.0801, 0, 0.0065], ["Cs", "2a", 0.2993, 0.2326, 0.737], ["Sn", "2a", 0.3272, 0.6289, 0.6211], ["As", "2a", 0.1816, 0.4377, 0.5572], ["As", "2a", 0.373, 0.8478, 0.6673], ["Se", "2a", 0.0402, 0.0429, 0.5002], ["Se", "2a", 0.1932, 0.6912, 0.2654], ["Se", "2a", 0.2014, 0.7513, 0.7494], ["Se", "2a", 0.2652, 0.8224, 0.3267], ["Se", "2a", 0.2676, 0.3033, 0.1698], ["Se", "2a", 0.2787, 0.1772, 0.2792], ["Se", "2a", 0.3779, 0.4403, 0.916], ["Se", "2a", 0.4038, 0.5711, 0.974], ["Se", "2a", 0.4373, 0.5005, 0.4902]], "relaxed_in": "r²SCAN+rVV10", "before_relaxation": {"source": "a measured one from the Crystallography Open Database", "space_group": "P2_1", "cell": {"a": 7.175, "b": 17.555, "c": 7.663, "beta": 115.86}, "sites": [["Cs", "2a", 0.0817, 0, 0.0131], ["Cs", "2a", 0.3085, 0.233, 0.7439], ["Sn", "2a", 0.3195, 0.6278, 0.617], ["As", "2a", 0.1824, 0.4385, 0.557], ["As", "2a", 0.3581, 0.8451, 0.6573], ["Se", "2a", 0.036, 0.0426, 0.4983], ["Se", "2a", 0.1871, 0.6898, 0.2626], ["Se", "2a", 0.1979, 0.75, 0.7481], ["Se", "2a", 0.2409, 0.8189, 0.3161], ["Se", "2a", 0.2869, 0.3036, 0.199], ["Se", "2a", 0.2953, 0.177, 0.2837], ["Se", "2a", 0.3746, 0.441, 0.9103], ["Se", "2a", 0.4083, 0.5693, 0.9715], ["Se", "2a", 0.4312, 0.5026, 0.4828]]}}, "notes_on_the_results": {"notes": ["DFT reaches this structure both by itself and after a learned potential has taken the relaxation's first steps. No distortion of lower symmetry was looked for, except any that an order of spins or orbitals brings, so the crystal may be unstable against one.", "Through its 6 Se, Sn shares an edge with 1 As, and a corner with 1 As. Through its 3 Se, As1 shares an edge with 1 Sn. Through its 3 Se, As2 shares a corner with 1 Sn. That count leaves out Cs.", "The formation energy is relative to bcc Cs, grey Sn, grey As and trigonal Se.", "No moments survive from a start with parallel spins.", "The band gap is indirect, from the zone-boundary point k = (0.5, 0, −0.5) to Γ. The least direct gap lies at Γ. Here k is in the reciprocal axes of the conventional cell.", "At its size, the gap in r²SCAN+rVV10 is typically 20 to 40% too narrow, by our tests, and can be under half the real one."], "on_the_method": {"known_error": "On compounds with a large volume per atom in our tests, it missed measured formation enthalpies by 0.06 eV per atom and volumes by 1.7% on average. Its competing phases and elements may have used any of our builds. Put on one zero, their energies agreed within 0.13 meV per atom in nine of ten, but about one magnetic run in fifty ended in another state."}}, "run_times": {"relaxation_and_ground_state": ["The learned potential PET-MAD, first guess at the structure, which DFT may not use (28 atoms): 21 s on 4 vCPUs (AMD EPYC).", "r²SCAN+rVV10 single point, 4 runs (28 atoms): from 38 s (16 k-points) to 2.6 min (12 k-points, spin-polarised) on 4 vCPUs, summing to 5.5 min.", "r²SCAN+rVV10 relaxation, 2 runs (28 atoms): 99 s (12 k-points, 8 steps) and 7.8 min (24 k-points, 12 steps) on 4 vCPUs (Intel Xeon Platinum 8488C).", "r²SCAN+rVV10 single point with band energies (28 atoms, 30 k-points, bands at 79 k-points): 5 s on one H100 GPU.", "r²SCAN+rVV10 single point with band energies (28 atoms, 30 k-points, bands at 20 k-points): 3.9 min on 4 vCPUs (Intel Xeon Platinum 8259CL).", "r²SCAN+rVV10 single point with band energies (28 atoms, 30 k-points, bands at 10 k-points): 42 s on 16 vCPUs (Intel Xeon).", "r²SCAN+rVV10+SOC single point with band energies (28 atoms, 16 k-points, bands at 14 k-points): 6.5 min on 16 vCPUs (Intel Xeon).", "Together these used 3.2 vCPU-hours and 5 s of an H100."]}}